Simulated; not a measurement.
{"formula": "MnPd7As2", "space_group": "I4/mmm", "property": "magnetic ground state among collinear orders", "method": {"name": "r²SCAN", "program": "dft", "known_error": "On metals of V to Ni other than oxides and halides in our tests, it told rightly whether a magnet has a net moment or is an antiferromagnet in 82 of 96, made strong magnets' net moments 14% too large on average, and gave moments to 13 of 22 that have no magnetic order. Its competing phases and elements may have used any of our builds. Put on one zero, their energies agreed within 0.13 meV per atom in nine of ten, but about one magnetic run in fifty ended in another state."}, "notes": ["The moments are spins alone, and a site's is that within a sphere whose radius is about 0.4 of its atom's shortest bond.", "A label such as Pd1 counts that element's sites, in the structure's order.", "The polarisation is averaged over about 0.1 eV.", "Moments that are too large can reverse the polarisation's sign, as they do in iron.", "In our tests r²SCAN made most magnetic metals' net moments too large, a few by over half. A weak moment can be several times too large, and even a large one may not be real."], "caution": "Some of these results are doubtful; see the notes after them.", "structure": {"cell": {"a": 3.989, "c": 20.085}, "sites": [["Mn", "2a", 0, 0, 0], ["Pd", "2b", 0, 0, 0.5], ["Pd", "4d", 0, 0.5, 0.25], ["Pd", "8g", 0, 0.5, 0.0971], ["As", "4e", 0, 0, 0.3301]], "relaxed_in": "r²SCAN", "starting_structure": "a calculated one from the Alexandria database"}, "values": {"magnetic_order": "ferromagnetic", "kind_of_order_is_decided_in_this_method": true, "net_moment_μB_per_formula_unit": 4.65, "magnetisation_T": 0.34, "site_moments_μB": {"Mn": 4.29, "Pd1": 0.12, "Pd3": 0.06}, "spin_polarisation_at_fermi_level_percent": 18, "list_of_orders": [{"order": "parallel spins", "energy_meV_per_magnetic_atom": 0}, {"order": "spins opposed in none of the Mn–Mn pairs at 3.99 Å and all at 10.43 Å", "energy_meV_per_magnetic_atom": 10.4}, {"order": "spins opposed in 1/4 of the Mn–Mn pairs at 3.99 Å and 1/4 at 10.43 Å", "energy_meV_per_magnetic_atom": 14.1}, {"order": "spins opposed in half of the Mn–Mn pairs at 3.99 Å and half at 10.43 Å", "energy_meV_per_magnetic_atom": 33}, {"order": "spins opposed in all of the Mn–Mn pairs at 3.99 Å and half at 10.43 Å", "energy_meV_per_magnetic_atom": 47}]}, "ground_state": {"method": "r²SCAN", "program": "dft", "energy_above_hull_meV_per_atom": 19}, "notes_on_the_results": {"notes": ["By their coarse meshes of k-points, the list's energies can be several meV off.", "This is the lowest state found from five collinear starts. The list's distances and energies, per Mn, are from rougher runs with fewer k-points, on the structure relaxed from parallel spins. With the full k-points, and relaxed only where that promised a gain, the best other state lies 11.6 meV per Mn higher."]}}